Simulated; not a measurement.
{"formula": "Sr3PdAg", "space_group": "P2_1/c", "property": "Bader charges", "method": {"name": "r²SCAN, with Bader's analysis of the density", "program": "our DFT code", "known_error": "In our tests on over 100 crystals, our DFT code's and VASP's mean charges of an element differed by 0.01 e in the median, and by about 0.3 e at most, in perchlorates, where our DFT code's match a calculation with all the electrons."}, "notes": ["Sites are numbered by element in the order of the structure's list, and are given only where an element's atoms differ by 0.05 e or more.", "A Bader charge is not an oxidation state: in a salt it's usually smaller, and in an alloy it also counts how the atoms share the space.", "Our own script averages the atoms' charges, and gives any maximum of the density on a bond between two like atoms of a non-metal or metalloid to those atoms.", "Electrons between the atoms, as in an electride, count as an atom's unless the density has a maximum there."], "structure": {"cell": {"a": 9.903, "b": 8.025, "c": 9.187, "beta": 107.95}, "sites": [["Sr", "4e", 0.0693, 0.0013, 0.2205], ["Sr", "4e", 0.3079, 0.166, 0.6199], ["Sr", "4e", 0.3565, 0.6931, 0.5215], ["Pd", "4e", 0.4087, 0.0244, 0.3463], ["Ag", "4e", 0.0468, 0.6665, 0.0234]], "relaxed_in": "r²SCAN", "starting_structure": "a calculated one from the Alexandria database"}, "values": {"mean_charges_e": {"Sr": 1.19, "Pd": -1.94, "Ag": -1.63}, "charges_of_unlike_sites_e": {"Sr1": 1.21, "Sr2": 1.22, "Sr3": 1.14}, "mean_basin_volumes_Å3": {"Sr": 26.1, "Pd": 47.5, "Ag": 47.7}}, "ground_state": {"method": "r²SCAN", "program": "our DFT code", "energy_above_hull_meV_per_atom": 36, "magnetic_order": "none"}, "run_times": {"this_property": ["Our DFT code, r²SCAN single point with Bader charges (20 atoms, 150 k-points): 67 s on 16 vCPUs (Intel Xeon)."]}}